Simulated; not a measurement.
{"formula": "BiPO4", "space_group": "P2_1/m", "property": "elastic stiffness", "method": {"name": "r²SCAN, from the stresses under strains of about 1% with the atoms relaxed, at 0 K", "program": "dft", "known_error": "In our tests of r²SCAN on semiconductors and insulators without moments, the bulk modulus was typically 6% from the measured one (167 crystals), and the shear modulus 4%, mostly too high (57)."}, "notes": ["The constants are the independent ones, in Voigt's notation, with x along a and y in the plane of a and b.", "The first three moduli are a polycrystal's, as Hill's means of Reuss's and Voigt's bounds, and they give the sound speeds and the Debye temperature. The hydrostatic bulk modulus is a single crystal's, in the limit of zero pressure. The minimum conductivity is Cahill's estimate of what vibrations alone would carry in the same solid fully disordered, at high temperature, and isn't the crystal's.", "An elastically stable crystal can still have unstable vibrations.", "The values leave out spin–orbit coupling.", "The remaining notes are on the crystal's structure and ground state.", "With spin–orbit coupling a gap in r²SCAN is usually too narrow, so it needn't be nearer the real one than the gap without."], "caution": "Some of these results are doubtful; see the notes after them.", "values": {"bulk_modulus_GPa": 61.4, "shear_modulus_GPa": 36.6, "young_modulus_GPa": 91.6, "poisson_ratio": 0.25, "elastically_stable": true, "elastic_constants_GPa": {"C11": 91.3, "C12": 34.1, "C13": 36.0, "C22": 183, "C23": 42.7, "C33": 112, "C44": 37.9, "C55": 68.7, "C66": 20.2, "C15": 16.7, "C25": 15.3, "C35": 35.7, "C46": 13.8}, "density_g_per_cm3": 6.19, "hydrostatic_bulk_modulus_GPa": 54.8, "bulk_modulus_bounds_GPa": [54.8, 68.0], "shear_modulus_bounds_GPa": [29.6, 43.6], "universal_anisotropy_index": 2.6, "bulk_over_shear_modulus": 1.68, "young_moduli_along_x_y_z_GPa": [76.8, 162, 81.3], "linear_compressibilities_along_x_y_z_per_TPa": [8.23, 2.77, 7.25], "longitudinal_sound_speed_km_per_s": 4.22, "transverse_sound_speed_km_per_s": 2.43, "mean_sound_speed_km_per_s": 2.7, "debye_temperature_K": 337, "minimum_lattice_thermal_conductivity_W_per_m_K": 0.89}, "measured": ["Measured on BiPO4 (monazite-type monoclinic (phase II), P21/c): bulk modulus 101 GPa (300 K, high-pressure powder XRD).", "Measured: density 6.323 g/cm³."], "structure": {"cell": {"a": 4.729, "b": 7.105, "c": 4.883, "beta": 96.7}, "sites": [["Bi", "2e", 0.1627, 0.25, 0.1398], ["P", "2e", 0.6933, 0.25, 0.6259], ["O", "2e", 0.3675, 0.25, 0.605], ["O", "2e", 0.7639, 0.25, 0.324], ["O", "4f", 0.1741, 0.5801, 0.2094]], "relaxed_in": "r²SCAN", "starting_structure": "a calculated one from the Materials Project"}, "ground_state": {"method": "r²SCAN", "program": "dft", "energy_above_hull_meV_per_atom": 0, "magnetic_order": "none"}, "notes_on_the_results": {"notes": ["The crystal is so anisotropic that its polycrystal's shear modulus, and what follows from that, is only a rough guide.", "The remaining notes are on the crystal's structure and ground state.", "The crystal's relaxation moved far from the starting structure.", "Without spin–orbit coupling, a wide gap in r²SCAN of an oxide of Bi is typically within about 10% of the measured edge of absorption."]}, "run_times": {"this_property": ["r²SCAN relaxation in a fixed cell for the elastic constants, 9 runs (12 atoms, 108 k-points): from 6 s (1 step) to 15 s (7 steps) on 16 vCPUs (AMD EPYC), summing to 1.7 min."]}}